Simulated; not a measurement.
{"formula": "Rb3Na2AuP2", "space_group": "P6_3/mmc", "property": "Bader charges", "method": {"name": "r²SCAN+rVV10, with Bader's analysis of the density", "program": "our DFT code", "known_error": "In our tests on over 100 crystals, our DFT code's and VASP's mean charges of an element differed by 0.01 e in the median, and by about 0.3 e at most, in perchlorates, where our DFT code's match a calculation with all the electrons."}, "notes": ["A Bader charge is not an oxidation state: in a salt it's usually smaller, and in an alloy it also counts how the atoms share the space.", "Our own script averages the atoms' charges, and gives any maximum of the density on a bond between two like atoms of a non-metal or metalloid to those atoms.", "The values leave out spin–orbit coupling."], "caution": "The crystal's structure or ground state is in some doubt; see the notes after the results.", "structure": {"cell": {"a": 5.41, "c": 19.445}, "sites": [["Rb", "2c", "1/3", "2/3", 0.25], ["Rb", "4f", "1/3", "2/3", 0.0496], ["Na", "4e", 0, 0, 0.1469], ["Au", "2d", "1/3", "2/3", 0.75], ["P", "4f", "1/3", "2/3", 0.6276]], "relaxed_in": "r²SCAN+rVV10", "starting_structure": "a calculated one, made by putting other elements into a structure from the Materials Project or the Crystallography Open Database and relaxing it with the learned potential PET-OMat"}, "values": {"mean_charges_e": {"Rb": 0.7, "Na": 0.79, "Au": -0.69, "P": -1.5}, "mean_basin_volumes_Å3": {"Rb": 30.1, "Na": 13.1, "Au": 35.3, "P": 47.2}}, "ground_state": {"method": "r²SCAN+rVV10", "program": "our DFT code", "energy_above_hull_meV_per_atom": 40, "magnetic_order": "none"}, "notes_on_the_results": {"notes": ["The remaining notes are on the crystal's structure and ground state.", "At its size, the gap in r²SCAN+rVV10 is typically 20 to 40% too narrow, by our tests, and can be under half the real one."]}, "run_times": {"this_property": ["Our DFT code, r²SCAN+rVV10 single point with Bader charges (16 atoms, 98 k-points): 43 s on 4 vCPUs (Intel Xeon)."]}}